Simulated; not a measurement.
{"formula": "Mg2Ni2PtZn5", "space_group": "P4/mbm", "property": "orbital make-up of the electronic states", "method": {"name": "r²SCAN, with Löwdin's projections of the states", "program": "our DFT code", "known_error": "In our tests on 61 crystals, our DFT code and VASP agreed within 0.05 eV on a centre and 1 point on a share nine times in ten, but another choice of orbitals often changes a share by 10 to 60% of itself, and typically moves a centre by 0.1 eV, or by 0.3 for an early metal's d and 0.7 for a metal's p."}, "notes": ["Our DFT code projects the states on free atoms' orbitals, made orthogonal by Löwdin's method, and our own script averages over energy, so counts and shares are approximate.", "A shell's centre is the mean energy of the middle 80% of its filled states, over all its element's atoms, and its marks are the means around their 10% and 90% points. Its count includes its share of the bonds, so a formally empty shell has one too.", "In our tests against measurement (in arXiv:1505.05245 and arXiv:2007.11150), r²SCAN put the d states of Zn and Cd 1.6 to 3.2 eV too high.", "Energies are from the Fermi level, and states are counted down to −12 eV, or −17 for Zn 3d. A shell may have gaps between its marks, so its centre is a mean and needn't be a level. Weight in a distant band can pull a mark far out, and the centre too.", "Densities of states are of both spins, and are converged to about 5%, except beside narrow peaks and in dips. Those at the Fermi level are averaged over about 0.1 eV, so beside a steep edge they take in its tail.", "These states are calculated without spin–orbit coupling, which would split Pt 5d."], "caution": "Some of these results are doubtful; see the notes after them.", "structure": {"cell": {"a": 8.648, "c": 3.814}, "sites": [["Mg", "4g", 0.1765, 0.6765, 0], ["Ni", "4g", 0.3833, 0.8833, 0], ["Pt", "2a", 0, 0, 0], ["Zn", "2c", 0, 0.5, 0.5], ["Zn", "8j", 0.0702, 0.204, 0.5]], "relaxed_in": "r²SCAN", "starting_structure": "a calculated one from the Alexandria database"}, "values": {"filled_shells": {"Ni 3d": {"electrons_per_atom": 9.2, "centre_eV": -1.86, "lower_mark_eV": -3.0, "upper_mark_eV": -1.0}, "Pt 5d": {"electrons_per_atom": 9.4, "centre_eV": -3.52, "lower_mark_eV": -5.6, "upper_mark_eV": -2.0}, "Zn 3d": {"electrons_per_atom": 10.0, "centre_eV": -7.68, "lower_mark_eV": -8.1, "upper_mark_eV": -7.2}}, "states_at_the_fermi_level_per_eV_per_atom": 0.29, "mean_states_per_eV_per_atom_in_ranges_from_the_fermi_level": {"−1.5 to 0 eV": 0.56, "−0.3 to 0 eV": 0.3, "0 to 0.3 eV": 0.31, "0 to 1.5 eV": 0.28}, "shares_at_the_fermi_level_percent": {"Ni 3d": 28, "Pt 5d": 6, "Zn 3d": 1, "the rest": 65}, "states_at_the_fermi_level_per_eV_per_atom_of_its_element": {"Ni 3d": 0.41, "Pt 5d": 0.17, "Zn 3d": 0.007}}, "ground_state": {"method": "r²SCAN", "program": "our DFT code", "energy_above_hull_meV_per_atom": 87, "magnetic_order": "none"}, "notes_on_the_results": {"notes": ["Within 1.5 eV of the Fermi level the density of states, per eV and atom and averaged over about 0.1 eV, is highest (1.52) at the lower end of that range. Within 1.5 eV of the Fermi level it is lowest (0.26) at +1.05 eV.", "The rest of the states lies in shells that aren't named, such as most elements' outer s, or in no orbital, as between the atoms. At the Fermi level it is so large that the named shells are a poor description. Most metals' empty p shells aren't projected on, so their neighbours' counts and shares take in part of that weight."]}, "run_times": {"this_property": ["Our DFT code, r²SCAN single point with density of states (20 atoms, 144 k-points, 1,088-point k-mesh for the density of states): 82 s on 16 vCPUs (Intel Xeon)."]}}